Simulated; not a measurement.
{"formula": "Li3PO4", "space_group": "Pmn2_1", "property": "point defect", "of": {"defect": "Ca on Li's site", "site": ["Li", "2a", 0, 0.1581, 0]}, "method": {"name": "r²SCAN supercell at one k-point, searched from several starting structures in PBEsol, relaxed in VASP, given its energies by single points in our DFT code, corrected for its size, and set against HSE06's band edges", "program": "VASP 6.6.1 for the supercells' structures, with our DFT code for their energies, our DFT code for the band edges and the permittivity, and pydefect 0.10.1 for the correction", "known_error": "Twenty donors' levels were 0.15 eV from measured ones on average, but the seven deeper than 0.1 eV were 0.4 off and the worst 1.4; formation energies were 0.5 eV off for Schottky and Frenkel pairs, nearly all in halides, and a like calculation of neutral oxygen vacancies was 0.8 eV off. All those tests but the oxygen vacancies' had VASP's energies for the supercells, and not our DFT code's. The cells weren't relaxed again in our DFT code, which would usually change the energies only slightly."}, "notes": ["Charges from +1 to −1 were calculated, in a supercell of 128 atoms whose images lie 11.4 Å apart. There, at one mean-value k-point, away from Γ, VASP relaxed twelve defect structures with PBEsol, and then, with r²SCAN, the best at each charge that the defect held. A relaxation stops, often at its first step in the second functional, once it is predicted to gain under 4 meV more in the first or 8 meV in the second, and that gain is counted. One that runs out of steps may have up to 50 meV left. The size correction (after Kumagai and Oba) uses a static permittivity of 5.0 to 5.7 by axis. Of two sites it is on the one that is lowest at a charge of +1, by 0.38 eV in PBEsol. Its other charges were started only there, and on another site its levels may differ.", "This Ca has its usual valence at a charge of +1, so at −1 the last electrons may be trapped on the host's atoms beside it. Only the nearest neighbours are listed, so longer bonds may be left out. HSE06 often makes so wide a gap too narrow, by a few tenths of an eV or, in the widest, by over 2 eV, so levels may lie further from one edge or both than is given, and one just inside the true gap may be missed. The edges' error also passes into the formation energies of charged states, and of those with a shallow or localised carrier.", "The remaining notes are on the crystal's structure and ground state.", "The gap in r²SCAN is typically 20 to 30% too narrow, by our tests."], "structure": {"cell": {"a": 6.086, "b": 5.213, "c": 4.83}, "sites": [["Li", "2a", 0, 0.1581, 0], ["Li", "4b", 0.2473, 0.3272, 0.5009], ["P", "2a", 0, 0.8254, 0.509], ["O", "2a", 0, 0.1065, 0.4072], ["O", "2a", 0, 0.8198, 0.8285], ["O", "4b", 0.2082, 0.6865, 0.4026]], "relaxed_in": "r²SCAN", "starting_structure": "a measured one from the Crystallography Open Database"}, "values": {"host_band_gap_eV": 8.01, "stable_charges": [1, -1], "transition_levels": [{"charges": "+1/-1", "above_valence_band_eV": 6.56, "below_conduction_band_eV": 1.45}], "formation_energy_with_fermi_level_at_valence_band_top_eV": {"+1": -3.34, "0": 3.75, "-1": 9.79}, "formation_energy_with_fermi_level_in_mid_gap_eV": 0.67, "growth_for_these_energies": {"favours_the_defect": "most", "chemical_potentials_from_elements_at_0_K_eV": {"Ca": -2.27, "Li": -1.24}, "in_equilibrium_with": ["solid CaO from the Materials Project", "solid Ca₅P₈ from the Materials Project", "solid Ca₃(PO₄)₂ from the Materials Project"]}}, "ground_state": {"method": "r²SCAN", "program": "our DFT code", "energy_above_hull_meV_per_atom": 0, "magnetic_order": "none"}, "notes_on_the_results": {"notes": ["Aligned by the mean electrostatic potential, HSE06's valence-band top lies 0.87 eV below r²SCAN's, and its conduction-band bottom 0.32 eV above r²SCAN's, whose gap is 6.82 eV with the supercell's settings. Unless it is said below, a deep level stays put while those edges move, so its depth changes by that edge's shift.", "The formation energies and levels are from single points in our DFT code with r²SCAN, at the same k-point, on the structures that VASP relaxed: the perfect cell's and the defect's at charges of +1, 0 and −1. The elements' energies are our DFT code's too, as the chemical potentials are. The structures, the spins and the orbitals that decide which states count are VASP's. So are r²SCAN's own gap and band edges above.", "The level (+1/−1) takes more than one electron at once (negative U), and there the charge 0 lies 0.53 eV higher.", "At a charge of +1, it has 5 O at 2.19 to 2.63 Å, where Li had 4 O at 1.95 to 2.01 Å, and lies 0.3 Å off the site. At a charge of −1, it has 4 O at 2.07 to 2.40 Å, where Li had 4 O at 1.95 to 2.01 Å, and lies 0.5 Å off the site, and one O atom has moved 1.2 Å off its site.", "At a charge of −1 the extra electrons spread widely from each of the search's usual starting structures that settled in PBEsol, whose conduction band lies too low. So four distorted starting structures were relaxed again at a k-point where that band lies 0.68 eV higher. The lowest structure that kept those electrons localised was relaxed in r²SCAN at the usual k-point, and kept them there too.", "O₂ is taken as no richer than at 1000 K and 1 bar, and all else is at 0 K. With the Fermi level less than 3.34 eV above the valence-band top its energy is below zero, so it would form until it had pushed the Fermi level back."]}, "run_times": {"this_property": ["Our DFT code, r²SCAN single point (16 atoms, 72 k-points): 5 s on 4 vCPUs (AMD EPYC 9R45).", "Our DFT code, HSE06 single point with band energies (16 atoms, 36 k-points, bands at 4 k-points): 35 s on 16 vCPUs (AMD EPYC).", "Our DFT code, r²SCAN single point with band energies (16 atoms, 108 k-points, bands at 4 k-points): 9 s on 4 vCPUs (AMD EPYC).", "Our DFT code, r²SCAN DFPT Γ-point phonons, permittivity and Born charges with their ground state (16 atoms, 72 k-points, further k-points of its own for the field's response): 23 s on 16 vCPUs (AMD EPYC).", "pydefect, finite-size charge corrections, 13 runs: 2 to 3 s each on 4 vCPUs, summing to 27 s.", "Our DFT code, r²SCAN single point, 4 runs (128 atoms, 1 k-point): from 28 s to 64 s (spin-polarised) on 4 vCPUs (Intel Xeon), summing to 2.8 min.", "Its runs, timed or not, include those on the perfect crystal, and any on an element, but not those behind its hull of competing phases."]}}